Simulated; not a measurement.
{"formula": "TiMn12", "space_group": "P-4m2", "property": "magnetic ground state among collinear orders", "method": {"name": "r²SCAN", "program": "dft", "known_error": "On metals of V to Ni other than oxides and halides in our tests, it told rightly whether a magnet has a net moment or is an antiferromagnet in 82 of 96, made strong magnets' net moments 14% too large on average, and gave moments to 13 of 22 that have no magnetic order. Its competing phases and elements may have used any of our builds. Put on one zero, their energies agreed within 0.13 meV per atom in nine of ten, but about one magnetic run in fifty ended in another state."}, "notes": ["The moments are spins alone, and a site's is that within a sphere whose radius is about 0.4 of its atom's shortest bond.", "A label such as Mn2 counts that element's sites, in the structure's order.", "Moments that are too large can reverse the polarisation's sign, as they do in iron.", "In our tests r²SCAN made most magnetic metals' net moments too large, a few by over half. A weak moment can be several times too large, and even a large one may not be real.", "r²SCAN's large moments on Mn made several metals' volumes over 5% too large in our tests."], "caution": "Some of these results are doubtful; see the notes after them.", "values": {"magnetic_order": "ferrimagnetic", "kind_of_order_is_decided_in_this_method": true, "net_moment_μB_per_formula_unit": 1.77, "magnetisation_T": 0.11, "site_moments_μB": {"Ti": 1.22, "Mn2": -3.34, "Mn1": 3.29, "Mn3": 3.76, "Mn6": -3.66, "Mn5": 3.54, "Mn4": -3.49}, "spin_polarisation_at_fermi_level_percent": -8, "list_of_orders": [{"order": "the ground state's order (spins opposed in all of the Mn–Mn pairs at 2.48 Å, half at 2.56 Å, all at 2.66 Å, 4/9 at 2.68 Å, all at 2.88 Å, half of the Mn–Ti pairs at 3.08 Å, half of the Mn–Mn pairs at 4.41 Å and none at 4.43 Å)", "energy_meV_per_magnetic_atom": -238}, {"order": "spins opposed in all of the Mn–Mn pairs at 2.48 Å, half at 2.56 Å, half at 2.66 Å, 5/9 at 2.68 Å, half at 2.88 Å, half of the Mn–Ti pairs at 3.08 Å, half of the Mn–Mn pairs at 4.41 Å and half at 4.43 Å", "energy_meV_per_magnetic_atom": -231}, {"order": "spins opposed in none of the Mn–Mn pairs at 2.48 Å, all at 2.56 Å, none at 2.66 Å, 8/9 at 2.68 Å, none at 2.88 Å, all of the Mn–Ti pairs at 3.08 Å, all of the Mn–Mn pairs at 4.41 Å and none at 4.43 Å", "energy_meV_per_magnetic_atom": -229}, {"order": "Mn opposed to Ti (spins opposed in none of the Mn–Mn pairs at 2.48 Å, none at 2.56 Å, none at 2.66 Å, none at 2.68 Å, none at 2.88 Å, all of the Mn–Ti pairs at 3.08 Å, none of the Mn–Mn pairs at 4.41 Å and none at 4.43 Å) (1.8 μB on Ti)", "energy_meV_per_magnetic_atom": 0}]}, "structure": {"cell": {"a": 8.853, "c": 4.954}, "sites": [["Ti", "2g", 0, 0.5, 0.2426], ["Mn", "4h", 0.2464, 0.2464, 0], ["Mn", "4i", 0.2517, 0.2517, 0.5], ["Mn", "4j", 0.1511, 0, 0.715], ["Mn", "4j", 0.2952, 0, 0.2162], ["Mn", "4k", 0.2199, 0.5, 0.7229], ["Mn", "4k", 0.3468, 0.5, 0.217]], "relaxed_in": "r²SCAN", "starting_structure": "a calculated one from the Open Quantum Materials Database"}, "ground_state": {"method": "r²SCAN", "program": "dft", "energy_above_hull_meV_per_atom": 99}, "notes_on_the_results": {"notes": ["By their coarse meshes of k-points, the list's energies can be several meV off.", "The polarisation is averaged over about 0.1 eV, and is negative since it favours the minority spin.", "The crystal's relaxation began in space group I4/mmm with 13 atoms in the primitive cell, and didn't keep that symmetry.", "Spins are opposed in all of the Mn1–Mn4 pairs at 2.47 Å and in all of the Mn2–Mn5 pairs at 2.48 Å.", "This is the lowest state found from 83 collinear starts. The list's distances and energies, per Ti or Mn atom, are from rougher runs with fewer k-points, on one structure from earlier in the search, far from the final one. With the two compared states relaxed and with the full k-points, this state lies 184 meV per Ti or Mn atom below the state that parallel spins led to. Some spins of a parallel start turned over by themselves, so there is no relaxed parallel state to compare with. The list leaves out further states, from −227 up."]}}